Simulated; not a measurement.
{"formula": "La2ZnSnSe5", "space_group": "Cmc2_1", "property": "electric field gradients and quadrupole couplings", "method": {"name": "r²SCAN+rVV10", "program": "dft", "known_error": "In our tests on 74 crystals, 83 quadrupole couplings of various elements lay typically 10% from the measured ones, and within 25% four times in five, though small ones can be far off."}, "notes": ["The gradients are for atoms at rest. Vzz is the tensor's principal value of largest size. A coupling is the size of eQVzz/h, for the isotope's tabulated quadrupole moment Q (Stone, IAEA, INDC(NDS)-0833, 2021). A site's number counts its element's sites in the structure's order.", "Spin–orbit coupling is left out, which can move the gradients at and beside Sn. In our tests it moved some heavy elements' by next to nothing, and Bi's in Bi₂Se₃ by over half."], "caution": "Some of these results are doubtful; see the notes after them.", "values": {"sites": {"La1": {"Vzz_1e21_V_per_m2": 4.99, "asymmetry": 0.65, "Vzz_axis": "at 44° to its shortest bond (to Se)", "isotope": "139La", "quadrupole_coupling_size_MHz": 24.9, "highest_NQR_line_MHz": 5.09}, "La2": {"Vzz_1e21_V_per_m2": -7.62, "asymmetry": 0.26, "Vzz_axis": "along a", "isotope": "139La", "quadrupole_coupling_size_MHz": 38.0, "highest_NQR_line_MHz": 8.08}, "Zn": {"Vzz_1e21_V_per_m2": 4.19, "asymmetry": 0.06, "isotope": "67Zn", "quadrupole_coupling_size_MHz": 12.4, "highest_NQR_line_MHz": 3.71}, "Sn": {"Vzz_1e21_V_per_m2": -1.74, "asymmetry": 0.02}, "Se1": {"Vzz_1e21_V_per_m2": 7.92, "asymmetry": 0.86}, "Se2": {"Vzz_1e21_V_per_m2": -9.32, "asymmetry": 0.09}, "Se3": {"Vzz_1e21_V_per_m2": 6.46, "asymmetry": 0.07}, "Se4": {"Vzz_1e21_V_per_m2": 2.3, "asymmetry": 0.58}, "Se5": {"Vzz_1e21_V_per_m2": 3.65, "asymmetry": 0.07}}}, "structure": {"cell": {"a": 4.163, "b": 18.092, "c": 12.266}, "sites": [["La", "4a", 0, 0.1104, 0], ["La", "4a", 0, 0.1268, 0.3777], ["Zn", "4a", 0, 0.4443, 0.2336], ["Sn", "4a", 0, 0.2043, 0.6716], ["Se", "4a", 0, 0.0423, 0.629], ["Se", "4a", 0, 0.2863, 0.006], ["Se", "4a", 0, 0.3199, 0.3409], ["Se", "4a", 0, 0.3634, 0.6847], ["Se", "4a", 0, 0.4948, 0.9107]], "relaxed_in": "r²SCAN+rVV10", "starting_structure": "a calculated one from the Alexandria database"}, "ground_state": {"method": "r²SCAN+rVV10", "program": "dft", "energy_above_hull_meV_per_atom": 58, "magnetic_order": "none"}, "notes_on_the_results": {"notes": ["Where the asymmetry is near 1, Vzz's sign and axis say little.", "The remaining notes are on the crystal's structure and ground state.", "At its size, the gap in r²SCAN+rVV10 is typically 20 to 40% too narrow, by our tests, and can be under half the real one."]}, "run_times": {"this_property": ["r²SCAN+rVV10 single point with electric field gradients (18 atoms, 80 k-points): 15 s on 16 vCPUs (AMD EPYC)."]}}